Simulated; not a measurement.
{"formula": "Sr3MgBr8", "space_group": "C222", "property": "band gap", "method": {"name": "HSE06, without phonons or spin–orbit coupling, but for the values that name the coupling", "program": "dft"}, "structure": {"cell": {"a": 8.418, "b": 12.415, "c": 8.513}, "sites": [["Sr", "2a", 0, 0, 0], ["Sr", "4k", 0.25, 0.25, 0.7437], ["Mg", "2d", 0, 0, 0.5], ["Br", "4g", 0, 0.2442, 0], ["Br", "4h", 0, 0.2151, 0.5], ["Br", "8l", 0.2309, 0.0051, 0.725]], "relaxed_in": "r²SCAN+rVV10", "starting_structure": "a calculated one from the Alexandria database"}, "values": {"band_gap_eV": 5.61, "gap_type": "direct", "valence_top_at": "Γ", "conduction_bottom_at": "Γ", "least_direct_gap_eV": 5.61, "band_gap_with_spin_orbit_eV": 5.57}, "ground_state": {"method": "r²SCAN+rVV10", "program": "dft", "energy_above_hull_meV_per_atom": 84, "band_gap_eV": 5.0, "magnetic_order": "none"}, "notes_on_the_results": {"notes": ["The gap with spin–orbit coupling is HSE06's, less the 0.04 eV that the coupling takes from the gap in r²SCAN on this structure."], "on_the_method": {"known_error": "In our tests on ten ionic halides to which it gave 4 to 6 eV, HSE06 was 1.1 to 2.6 eV narrower than the measured band gap."}}, "run_times": {"this_property": ["HSE06 single point with band energies (12 atoms, 3×3×3 k-mesh, bands at 5 k-points): 20 s on 16 vCPUs (Intel Xeon).", "r²SCAN single point, 2 runs (12 atoms): 19 s (90 k-points) and 22 s (3×3×3 k-mesh) on 4 vCPUs (Intel Xeon).", "r²SCAN single point with band energies, 2 runs (12 atoms, 3×3×3 k-mesh): 9 s (bands at 4 k-points) and 24 s (bands at 32 k-points) on 4 vCPUs (Intel Xeon).", "r²SCAN+SOC single point with band energies (12 atoms, 3×3×3 k-mesh, with a search for the band edges over many further k-points): 29 s on 16 vCPUs (AMD EPYC).", "Together these used 18 vCPU-minutes.", "Of these, the runs added for a study of the band edges with spin–orbit coupling (methods run: r²SCAN, r²SCAN+SOC) used 13 vCPU-minutes.", "A calculation may also rest on runs that weren't added for it."]}}